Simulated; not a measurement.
{"formula": "K2PdCl4", "space_group": "P4/mmm", "property": "surface energy and band edges", "of": {"face": "(1 1 0)", "termination": "half a plane of K, with Cl at 0.16 Å beneath it as cut"}, "method": {"name": "r²SCAN+rVV10 on a slab, with HSE06 for the band edges that are marked so", "program": "dft", "known_error": "In our tests on ten faces, ionisation energies were on average 0.4 eV off in HSE06 and 0.8 in r²SCAN, and up to 1.1 and 1.7 too low (MgO), and seven faces' affinities 0.3 and 0.4 eV off on average, and up to 0.9 and 1.2; the surface energy is untested."}, "notes": ["The cut leaves half of one plane on each side, and a face that ends in a whole plane can have very different values.", "The cut breaks 20.2 K–Cl (3.19 Å) bonds per nm², for the two new faces together.", "The slab is bare and stoichiometric. A learned potential (PET-OMat) chose its cut and starting positions, from which r²SCAN+rVV10 relaxed it, with its middle held. A reconstruction may have been missed.", "The remaining notes are on the crystal's structure and ground state.", "In our tests on compounds of Rh, Ir, Pd, Pt or Au with oxygen or a halogen, the gap in r²SCAN+rVV10 was typically 30 to 50% narrower than HSE06's, which may itself be too wide."], "structure": {"cell": {"a": 7.002, "c": 4.008}, "sites": [["K", "2e", 0, 0.5, 0.5], ["Pd", "1a", 0, 0, 0], ["Cl", "4j", 0.2339, 0.2339, 0]], "relaxed_in": "r²SCAN+rVV10", "starting_structure": "a measured one from the Crystallography Open Database", "slab": {"atoms": 70, "thickness_A": 24.8, "surface_cell": {"a": 8.02, "b": 9.9, "gamma": 90.0}}}, "values": {"surface_energy_J_per_m2": 0.37, "ionisation_energy_eV": 4.83, "electron_affinity_eV": 3.19, "ionisation_energy_hse06_eV": 5.78, "electron_affinity_hse06_eV": 2.69, "gap_at_face_eV": 1.64, "tensile_surface_stress_averaged_over_directions_N_per_m": -0.1, "outer_atoms_move_out_from_slab_middle_A": {"K": -0.31}}, "ground_state": {"method": "r²SCAN+rVV10", "program": "dft", "energy_above_hull_meV_per_atom": 0, "magnetic_order": "none"}, "run_times": {"this_property": ["The learned potential PET-OMat, first guess at the structure, which DFT may not use (7 atoms): 7 s on 4 vCPUs (AMD EPYC).", "The learned potential PET-OMat, screening and relaxations of candidate slabs, 3 runs (at most 128 atoms): from 44 s (1 face) to 3.2 min (11 faces) on 16 vCPUs, summing to 4.9 min.", "r²SCAN+rVV10 relaxation in a fixed cell, 6 runs (cell with vacuum): from 13 s (28 atoms, 6 k-points, 4 steps) to 27 s (70 atoms, 4 k-points, 2 steps) on 16 vCPUs, summing to 1.8 min.", "r²SCAN+rVV10 single point, 6 runs (cell with vacuum): from 12 s (42 atoms, 4 k-points) to 23 s (70 atoms, 9 k-points) on 16 vCPUs (AMD EPYC), summing to 92 s.", "r²SCAN+rVV10 single point, 6 runs: from 9 s (7 atoms, 72 k-points) to 36 s (28 atoms, 9 k-points, cell with vacuum) on 4 vCPUs (Intel Xeon), summing to 2.1 min.", "r²SCAN+rVV10 single point with band energies, 3 runs (9 k-points, cell with vacuum): from 27 s (42 atoms, bands at 16 k-points) to 81 s (70 atoms, bands at 14 k-points) on 16 vCPUs, summing to 2.3 min.", "r²SCAN+rVV10 single point with band energies, 2 runs (7 atoms, bands at 1 k-point): 6 s (54 k-points) and 6 s (45 k-points) on 4 vCPUs (Intel Xeon).", "HSE06 single point with band energies (7 atoms, 54 k-points, bands at 3 k-points): 11 s on 16 vCPUs (AMD EPYC).", "HSE06 single point, 3 runs (4 k-points, cell with vacuum): from 29 s (28 atoms) to 69 s (42 atoms) on 16 vCPUs, summing to 2.2 min.", "Together these used 3.6 vCPU-hours.", "These runs were for 3 cuts of its faces together."]}}